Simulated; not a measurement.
{"formula": "Mg3Ta6O11", "space_group": "P-3m1", "property": "surface energy and band edges", "of": {"face": "(0 0 0 1)", "termination": "half a plane of Mg, with Mg at 0.56 Å and 3 O at 1.29 Å beneath it as cut"}, "method": {"name": "r²SCAN on a slab, with HSE06 for the band edges that are marked so", "program": "dft", "known_error": "In our tests on ten faces, ionisation energies were on average 0.4 eV off in HSE06 and 0.8 in r²SCAN, and up to 1.1 and 1.7 too low (MgO), and seven faces' affinities 0.3 and 0.4 eV off on average, and up to 0.9 and 1.2; the surface energy is untested."}, "notes": ["Those differ slightly, which adds to the error of any difference between the runs, and can by itself fail a check.", "The band edges given are the crystal's own.", "The surface stress is rough: in our test on one face of a metal, it went from 0.8 to 1.9 N/m with the mesh and the thickness.", "The cut leaves half of one plane on each side, and a face that ends in a whole plane can have very different values.", "The cut breaks 15.8 Mg–O (1.98 to 2.08 Å) bonds per nm², for the two new faces together.", "The slab is bare and stoichiometric. A learned potential (PET-OMat) chose its cut and starting positions, from which r²SCAN relaxed it, with its middle held. A reconstruction may have been missed.", "The remaining notes are on the crystal's structure and ground state.", "With spin–orbit coupling a gap in r²SCAN is usually too narrow, so it needn't be nearer the real one than the gap without."], "caution": "Some of these results are doubtful; see the notes after them.", "values": {"surface_energy_J_per_m2": 1.57, "ionisation_energy_eV": 3.45, "electron_affinity_eV": 2.78, "ionisation_energy_hse06_eV": 3.43, "electron_affinity_hse06_eV": 2.08, "work_function_eV": 3.32, "gap_at_face_eV": 0.0, "tensile_surface_stress_averaged_over_directions_N_per_m": -1.3, "outer_atoms_move_out_from_slab_middle_A": {"Mg": -0.02}}, "structure": {"cell": {"a": 6.043, "c": 7.466}, "sites": [["Mg", "1a", 0, 0, 0], ["Mg", "2d", "1/3", "2/3", 0.0744], ["Ta", "6i", 0.1532, 0.8468, 0.6519], ["O", "2d", "1/3", "2/3", 0.8091], ["O", "3f", 0.5, 0, 0.5], ["O", "6i", 0.1563, 0.8437, 0.1725]], "relaxed_in": "r²SCAN", "starting_structure": "a guess, made by putting other elements into another crystal's structure, and relaxing or resizing it with learned potentials", "slab": {"atoms": 120, "thickness_A": 22.4, "surface_cell": {"a": 6.04, "b": 10.47, "gamma": 90.0}}}, "ground_state": {"method": "r²SCAN", "program": "dft", "energy_above_hull_meV_per_atom": 6, "magnetic_order": "none"}, "notes_on_the_results": {"notes": ["The face has states of its own at the Fermi level. Moments or a larger reconstruction could open a gap and lower the energy.", "HSE06 was run on a mesh that is coarse for a slab with no gap, so its band edges are less sure.", "The values leave out spin–orbit coupling, which takes the crystal's gap from 0.67 to 0.51 eV, and can move both band edges.", "Another cut of this face gives 1.59 J/m², as the mean of its two sides.", "The remaining notes are on the crystal's structure and ground state.", "At its size, the gap in r²SCAN is typically 20 to 40% too narrow, by our tests, and can be under half the real one."]}, "run_times": {"this_property": ["The learned potential PET-OMat, first guess at the structure, which DFT may not use (20 atoms): 11 s on 4 vCPUs (AMD EPYC).", "The learned potential PET-OMat, screening and relaxations of candidate slabs, 3 runs (at most 128 atoms): from 2.1 min (1 face) to 11 min (13 faces) on 16 vCPUs (AMD EPYC), summing to 16 min.", "r²SCAN single point, 24 runs: from 15 s (20 atoms, 9×9×9 k-mesh) to 24 min (200 atoms, 30 k-points, cell with vacuum) on 16 vCPUs (AMD EPYC), summing to 1.7 h.", "r²SCAN single point, 5 runs: from 18 s (20 atoms, 5×5×5 k-mesh) to 75 s (40 atoms, 9 k-points, cell with vacuum) on 4 vCPUs (AMD EPYC), summing to 3.8 min.", "r²SCAN relaxation in a fixed cell, 11 runs (cell with vacuum): from 25 s (40 atoms, 16 k-points, 6 steps) to 23 min (200 atoms, 12 k-points, 8 steps) on 16 vCPUs (AMD EPYC), summing to 51 min.", "HSE06 single point with band energies (20 atoms, 100 k-points, bands at 2 k-points): 60 s on 16 vCPUs (AMD EPYC).", "r²SCAN single point with band energies (20 atoms, 100 k-points, bands at 1 k-point): 15 s on 4 vCPUs (AMD EPYC).", "r²SCAN single point with band energies (60 atoms, 20 k-points, bands at 16 k-points, cell with vacuum): 73 s on 16 vCPUs (AMD EPYC).", "HSE06 single point, 3 runs (cell with vacuum): from 6.7 min (40 atoms, 16 k-points) to 7.0 h (60 atoms, 16 k-points) on 16 vCPUs (AMD EPYC), summing to 7.3 h.", "HSE06 single point, 2 runs (cell with vacuum): 67 min (80 atoms, 8 k-points) and 2.8 h (120 atoms, 6 k-points) on 32 vCPUs.", "r²SCAN relaxation in a fixed cell, 3 runs (cell with vacuum): from 9.8 min (60 atoms, 36 k-points, 5 steps) to 49 min (100 atoms, 36 k-points, 7 steps) on 16 vCPUs (AMD EPYC), summing to 73 min.", "r²SCAN single point, 3 runs (cell with vacuum): from 70 s (60 atoms, 16 k-points) to 18 min (100 atoms, 81 k-points) on 16 vCPUs (AMD EPYC), summing to 24 min.", "Together these used 313 vCPU-hours.", "These runs were for 6 cuts of its faces together."]}}